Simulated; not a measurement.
{"formula": "Ca3AuSb2", "space_group": "Pnma", "property": "Mössbauer parameters", "of": {"nucleus": "121Sb"}, "method": {"name": "r²SCAN+rVV10", "program": "dft", "known_error": "In our tests its isomer shifts missed 16 measured ones by 0.5 mm/s on average, and its quadrupole couplings missed 83 measured ones of various elements, three of them Sb's, by 10% in the median."}, "notes": ["The parameters are for atoms at rest. Velocities are for the γ ray of 37.13 keV. The coupling is eQVzz, for the ground level's tabulated quadrupole moment Q of −543 mb (Stone, IAEA, INDC(NDS)-0833, 2021). A site's number counts its element's sites in the structure's order.", "The hyperfine field rests on the calculated magnetic order, leaves out its orbital and dipolar parts, and isn't given as a value. At Sb in Pd₂MnSb it was 15% too large (Phys. Rev. C 13, OSTI 7362589).", "The isomer shift is against InSb, from the density at the nucleus by a straight line that is fitted to the measured shifts of 16 sites. In our tests that line put InSb itself at +0.47 mm/s, and not at zero. How well it ranks similar crystals hasn't been tested.", "Spin–orbit coupling is left out, which can move the gradients at and beside Au and Sb. In our tests it moved some heavy elements' by next to nothing, and Bi's in Bi₂Se₃ by over half.", "The gradients are those of the magnetic state, whose order, uneven filling of the orbitals or slight distortion can give a site a gradient or an asymmetry that the structure's symmetry forbids.", "Where the asymmetry is near 1, the signs and Vzz's axis say little."], "caution": "Some of these results are doubtful; see the notes after them.", "values": {"sites": {"Sb1": {"isomer_shift_mm_per_s": 1.29, "quadrupole_coupling_mm_per_s": -8.18, "Vzz_1e21_V_per_m2": 18.7, "asymmetry": 0.7, "Vzz_axis": "towards a neighbouring Au", "contact_hyperfine_field_T": null}, "Sb2": {"isomer_shift_mm_per_s": 1.37, "quadrupole_coupling_mm_per_s": 6.94, "Vzz_1e21_V_per_m2": 15.8, "asymmetry": 0.99, "contact_hyperfine_field_T": null}}, "mean_isomer_shift_mm_per_s": 1.33}, "structure": {"cell": {"a": 12.209, "b": 4.559, "c": 12.196}, "sites": [["Ca", "4c", 0.0558, 0.25, 0.1236], ["Ca", "4c", 0.221, 0.25, 0.7963], ["Ca", "4c", 0.374, 0.25, 0.0528], ["Au", "4c", 0.1309, 0.25, 0.3635], ["Sb", "4c", 0.3136, 0.25, 0.4983], ["Sb", "4c", 0.4905, 0.25, 0.8126]], "relaxed_in": "r²SCAN+rVV10", "starting_structure": "a calculated one from the Alexandria database"}, "ground_state": {"method": "r²SCAN+rVV10", "program": "dft", "energy_above_hull_meV_per_atom": 70, "magnetic_order": "ferromagnetic", "kind_of_order_is_decided_in_this_method": false}, "notes_on_the_results": {"notes": ["At Sb1 the calculation gives a contact hyperfine field of +7.3 T, counted as positive along the crystal's net spin moment.", "At Sb2 the asymmetry is so near 1 that the quadrupole coupling and Vzz have no sign.", "At Sb2 the calculation gives a contact hyperfine field of +4.9 T, counted as positive along the crystal's net spin moment.", "By Löwdin's projections, Sb1's valence shell holds 1.60 s and 4.18 p electrons, of which the p orbital along the axis of Vzz holds 1.27 electrons, and the two across it 1.46 each on average; Sb2's valence shell holds 1.59 s and 4.14 p electrons, of which the p orbital along the axis of Vzz holds 1.29 electrons, and the two across it 1.42 each on average. These counts move charge from anions to cations, so they compare only between sites with like neighbours, and to about 0.03 electron. In our tests an imbalance of under 0.2 electron followed the gradient poorly. In a few test crystals an s electron was worth about −19 mm/s of shift, and a p electron +1.", "The remaining notes are on the crystal's structure and ground state.", "The magnetic order is undecided, since a rougher run with opposed spins, which are slight within the atomic spheres, ended near or below parallel spins and wasn't followed up. DFT often gives a metal weak moments that the real one lacks, so this one's may not be real."]}, "run_times": {"this_property": ["r²SCAN+rVV10 single point with electric field gradients, 2 runs (24 atoms, spin-polarised): 2.5 min (126 k-points) and 6.6 min (288 k-points) on 16 vCPUs (Intel Xeon).", "r²SCAN+rVV10 single point (24 atoms, 126 k-points, spin-polarised): 3.0 min on 16 vCPUs (Intel Xeon).", "Together these used 3.2 vCPU-hours."]}}